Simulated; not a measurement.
{"formula": "La3Pt7Au2", "space_group": "R-3m", "property": "relaxed structure and formation energy", "method": {"name": "r²SCAN", "program": "our DFT code", "known_error": "On alloys and other crystals with few anions or none in our tests, it missed measured formation enthalpies by 0.05 eV per atom and volumes by 1.5% on average. Its competing phases and elements may have used any of our builds. Put on one zero, their energies agreed within 0.13 meV per atom in nine of ten, but about one magnetic run in fifty ended in another state."}, "notes": ["A learned potential took the relaxation's first steps, and DFT finished it. No distortion of lower symmetry was looked for, except any that an order of spins or orbitals brings, so the crystal may be unstable against one.", "The values with spin–orbit coupling rest on a further run, with no atom moved. All the others leave it out. In our tests on six compounds, our DFT code and VASP differed by 0.01 eV per atom on average in the coupling's effect on the formation energy.", "The hull is built from a list of measured and predicted phases of these elements, in the same method. Most of those were relaxed by a learned potential and then loosely by DFT, which in a few left the potential's cell as it was.", "In our tests the cohesive energies of 22 transition metals missed by 0.4 eV per atom on average, and a compound carries its elements' errors in proportion.", "The states at the Fermi level are averaged over about 0.1 eV.", "A label such as La1 counts that element's sites, in the structure's order.", "The formation energy is relative to double hcp La, fcc Pt and fcc Au.", "Our list of phases has no other structure of this formula, so none was compared."], "structure": {"cell": {"a": 5.522, "c": 26.955}, "sites": [["La", "3a", 0, 0, 0], ["La", "6c", 0, 0, 0.1395], ["Pt", "3b", 0, 0, 0.5], ["Pt", "18h", 0.1651, 0.8349, 0.248], ["Au", "6c", 0, 0, 0.3333]], "relaxed_in": "r²SCAN", "before_relaxation": {"source": "a calculated one from the Alexandria database", "space_group": "R-3m", "cell": {"a": 5.551, "c": 27.167}, "sites": [["La", "3a", 0, 0, 0], ["La", "6c", 0, 0, 0.1395], ["Pt", "3b", 0, 0, 0.5], ["Pt", "18h", 0.165, 0.835, 0.2478], ["Au", "6c", 0, 0, 0.3333]]}}, "values": {"formation_energy_eV_per_atom": -0.966, "energy_above_hull_meV_per_atom": 31, "cohesive_energy_eV_per_atom": 5.83, "band_gap_eV": 0.0, "states_at_fermi_level_per_eV_per_atom": 0.56, "unenhanced_sommerfeld_coefficient_mJ_per_K2_per_mol_of_atoms": 1.33, "density_g_per_cm3": 15.23, "volume_Å3_per_atom": 19.77, "magnetic_order": "none", "formation_energy_with_spin_orbit_eV_per_atom": -0.948, "band_gap_with_spin_orbit_eV": 0.0, "states_at_fermi_level_with_spin_orbit_per_eV_per_atom": 0.61, "dimensions_of_bonding": 3, "is_polar": false, "nearest_neighbours_Å": {"Pt–Pt": 2.72, "Pt–Au": 2.79, "La–Pt": 3.12, "La–Au": 3.19}, "neighbours": {"La1": "6 Au at 3.19 Å, 12 Pt at 3.59 Å and 2 La at 3.76 Å", "La2": "12 Pt (6 at 3.12, 3 at 3.27 and 3 at 3.32 Å) and 4 La (3 at 3.51 and 1 at 3.76 Å)", "Pt1": "6 Pt at 2.72 Å and 6 La at 3.27 Å [icosahedron]", "Pt2": "5 Pt (1 at 2.72, 2 at 2.73 and 2 at 2.79 Å), 2 Au at 2.79 and 2.81 Å and 5 La (2 at 3.12, 1 at 3.32 and 2 at 3.59 Å) [icosahedron]", "Au": "6 Pt (3 at 2.79 and 3 at 2.81 Å), 3 La at 3.19 Å and 3 Au at 3.19 Å"}, "lowest_mixture_of_other_formulas": [{"formula": "La3Pt8Au", "space_group": "R3m", "share_of_atoms": 0.79, "formation_energy_eV_per_atom": -1.029, "structure_is_from": "Alexandria"}, {"formula": "La14Au51", "space_group": "P-6", "share_of_atoms": 0.129, "formation_energy_eV_per_atom": -0.712, "structure_is_from": "the Materials Project"}, {"formula": "La7Pt16", "space_group": "I-42m", "share_of_atoms": 0.082, "formation_energy_eV_per_atom": -1.148, "structure_is_by_analogy": true}], "energy_above_that_mixture_meV_per_atom": 31}, "notes_on_the_results": {"notes": ["No lower state came from starting with parallel spins."]}, "run_times": {"relaxation_and_ground_state": ["The learned potential PET-MAD, first guess at the structure, which DFT may not use (12 atoms): 12 s on 4 vCPUs (AMD EPYC).", "Our DFT code, r²SCAN single point, 5 runs (12 atoms): from 13 s (32 k-points, spin-polarised) to 25 s (392 k-points) on 4 vCPUs (AMD EPYC), summing to 95 s.", "Our DFT code, r²SCAN relaxation (12 atoms, 196 k-points, 5 steps): 14 s on 16 vCPUs (AMD EPYC).", "Our DFT code, r²SCAN single point with band energies (12 atoms, 196 k-points, bands at 98 k-points): 11 s on 16 vCPUs (AMD EPYC).", "Our DFT code, r²SCAN single point with density of states (12 atoms, 108 k-points, 864-point k-mesh for the density of states): 18 s on 16 vCPUs (Intel Xeon).", "Our DFT code, r²SCAN+SOC single point with density of states (12 atoms, 108 k-points, 864-point k-mesh for the density of states): 30 s on 16 vCPUs (AMD EPYC).", "Together these used 27 vCPU-minutes."]}}